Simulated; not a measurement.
{"formula": "BaNb3O7N", "space_group": "Cm", "property": "orbital make-up of the electronic states", "method": {"name": "r²SCAN, with Löwdin's projections of the states", "program": "our DFT code", "known_error": "In our tests on 61 crystals, our DFT code and VASP agreed within 0.05 eV on a centre and 1 point on a share nine times in ten, but another choice of orbitals often changes a share by 10 to 60% of itself, and typically moves a centre by 0.1 eV, or by 0.3 for an early metal's d and 0.7 for a metal's p."}, "notes": ["Our DFT code projects the states on free atoms' orbitals, made orthogonal by Löwdin's method, and our own script averages over energy, so counts and shares are approximate.", "A shell's centre is the mean energy of the middle 80% of its filled states, over all its element's atoms, and its marks are the means around their 10% and 90% points. Its count includes its share of the bonds, so a formally empty shell has one too.", "What a shell has below the lowest energy that is counted, as in the 2s bands of N, O and F, is left out, so its count can be short.", "Energies are from the valence-band top, and states are counted down to −12 eV, or −17 for Ba 5p. A shell may have gaps between its marks, so its centre is a mean and needn't be a level. Weight in a distant band can pull a mark far out, and the centre too.", "The shares of the highest filled and the lowest empty state are means over any states that are degenerate with them. Those within 0.3 eV can differ, since a flatter band nearby can outweigh that state.", "The rest of the states lies in shells that aren't named, such as most elements' outer s, or in no orbital, as between the atoms. Most metals' empty p shells aren't projected on, so their neighbours' counts and shares take in part of that weight.", "The empty d shell of Ba is projected on for the shares, and not for the counts.", "The d shell of Ba is wide enough to take in part of the neighbours' states, so its weight in the filled states can be too high.", "These states are calculated without spin–orbit coupling, which would split Ba 5p.", "The remaining notes are on the crystal's structure and ground state.", "The gap in r²SCAN is typically 20 to 30% too narrow, by our tests."], "caution": "The crystal's structure or ground state is in some doubt; see the notes after the results.", "structure": {"cell": {"a": 20.885, "b": 3.845, "c": 8.994, "beta": 90.23}, "sites": [["Ba", "2a", 0, 0, 0], ["Ba", "2a", 0.0281, 0, 0.4824], ["Nb", "2a", 0.2454, 0, 0.0099], ["Nb", "2a", 0.3757, 0, 0.6977], ["Nb", "2a", 0.3804, 0, 0.3045], ["Nb", "2a", 0.6402, 0, 0.1826], ["Nb", "2a", 0.645, 0, 0.794], ["Nb", "2a", 0.7719, 0, 0.4889], ["O", "2a", 0.1654, 0, 0.8213], ["O", "2a", 0.3001, 0, 0.4921], ["O", "2a", 0.3066, 0, 0.1546], ["O", "2a", 0.3107, 0, 0.8347], ["O", "2a", 0.4296, 0, 0.4851], ["O", "2a", 0.4424, 0, 0.1679], ["O", "2a", 0.4472, 0, 0.8115], ["O", "2a", 0.5811, 0, 0.6609], ["O", "2a", 0.5932, 0, 0.9736], ["O", "2a", 0.7142, 0, 0.3418], ["O", "2a", 0.7197, 0, 0.6485], ["O", "2a", 0.7297, 0, 0.9679], ["O", "2a", 0.8572, 0, 0.3325], ["O", "2a", 0.8614, 0, 0.6444], ["N", "2a", 0.1689, 0, 0.1364], ["N", "2a", 0.5711, 0, 0.2958]], "relaxed_in": "r²SCAN", "starting_structure": "a calculated one from the Alexandria database"}, "values": {"filled_shells": {"Ba 5p": {"electrons_per_atom": 5.9, "centre_eV": -11.51, "lower_mark_eV": -12.1, "upper_mark_eV": -10.3}, "Nb 4d": {"electrons_per_atom": 2.6, "centre_eV": -4.24, "lower_mark_eV": -6.0, "upper_mark_eV": -1.6}, "O 2p": {"electrons_per_atom": 4.9, "centre_eV": -3.36, "lower_mark_eV": -5.6, "upper_mark_eV": -1.7}, "N 2p": {"electrons_per_atom": 4.1, "centre_eV": -1.18, "lower_mark_eV": -3.7, "upper_mark_eV": -0.3}}, "shares_within_0.3_eV_of_the_valence_band_top_percent": {"N 2p": 72, "O 2p": 11, "Nb 4d": 10, "Ba 5d": 4, "the rest": 4}, "shares_within_0.3_eV_of_the_conduction_band_bottom_percent": {"Nb 4d": 88, "O 2p": 9, "N 2p": 2, "Ba 5d": 1, "the rest": 1}, "shares_of_the_highest_filled_state_percent": {"N 2p": 74, "Nb 4d": 14, "Ba 5d": 5, "O 2p": 3, "the rest": 3}, "shares_of_the_lowest_empty_state_percent": {"Nb 4d": 93, "O 2p": 5, "N 2p": 1, "Ba 5d": 1, "the rest": 1}}, "ground_state": {"method": "r²SCAN", "program": "our DFT code", "energy_above_hull_meV_per_atom": 101, "magnetic_order": "none"}, "notes_on_the_results": {"notes": ["The highest energy at which Ba 5p holds most of the states is −10.36 eV, and the next band begins 3.85 eV above that.", "The remaining notes are on the crystal's structure and ground state.", "Another structure of this formula, one from the Materials Project in space group Cm too but with its atoms arranged differently, lies 16 meV per atom below the crystal."]}, "run_times": {"this_property": ["Our DFT code, r²SCAN single point with density of states, 2 runs (24 atoms, 147 k-points, 1,575-point k-mesh for the density of states): 3.9 to 5.8 min each on 16 vCPUs.", "Of these, the runs added for the analysis of the shells (methods run: r²SCAN) used 93 vCPU-minutes.", "Of these, the runs added for the analysis of the band edges (methods run: r²SCAN) used 62 vCPU-minutes.", "A calculation may also rest on runs that weren't added for it."]}}